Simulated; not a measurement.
{"formula": "Zr2Ru5SnSi2", "space_group": "P4/mbm", "property": "orbital make-up of the electronic states", "method": {"name": "r²SCAN, with Löwdin's projections of the states", "program": "our DFT code", "known_error": "In our tests on 61 crystals, our DFT code and VASP agreed within 0.05 eV on a centre and 1 point on a share nine times in ten, but another choice of orbitals often changes a share by 10 to 60% of itself, and typically moves a centre by 0.1 eV, or by 0.3 for an early metal's d and 0.7 for a metal's p."}, "notes": ["Our DFT code projects the states on free atoms' orbitals, made orthogonal by Löwdin's method, and our own script averages over energy, so counts and shares are approximate.", "A shell's centre is the mean energy of the middle 80% of its filled states, over all its element's atoms, and its marks are the means around their 10% and 90% points. Its count includes its share of the bonds, so a formally empty shell has one too.", "Energies are from the Fermi level, and states are counted down to −12 eV, or −17 for Zr 4d, Sn 5s, Sn 5p and Si 3p. A shell may have gaps between its marks, so its centre is a mean and needn't be a level. Weight in a distant band can pull a mark far out, and the centre too.", "Densities of states are of both spins, and are converged to about 5%, except beside narrow peaks and in dips. Those at the Fermi level are averaged over about 0.1 eV, so beside a steep edge they take in its tail.", "The rest of the states lies in shells that aren't named, such as most elements' outer s, or in no orbital, as between the atoms. Most metals' empty p shells aren't projected on, so their neighbours' counts and shares take in part of that weight.", "These states are calculated without spin–orbit coupling, which would split Sn 5p."], "structure": {"cell": {"a": 9.778, "c": 3.264}, "sites": [["Zr", "4g", 0.1741, 0.6741, 0], ["Ru", "2c", 0, 0.5, 0.5], ["Ru", "8j", 0.0707, 0.2122, 0.5], ["Sn", "2a", 0, 0, 0], ["Si", "4g", 0.3755, 0.8755, 0]], "relaxed_in": "r²SCAN", "starting_structure": "a calculated one from the Alexandria database"}, "values": {"filled_shells": {"Zr 4d": {"electrons_per_atom": 2.8, "centre_eV": -2.73, "lower_mark_eV": -5.8, "upper_mark_eV": -0.8}, "Ru 4d": {"electrons_per_atom": 7.5, "centre_eV": -2.75, "lower_mark_eV": -5.3, "upper_mark_eV": -1.0}, "Sn 5s": {"electrons_per_atom": 1.2, "centre_eV": -8.56, "lower_mark_eV": -10.1, "upper_mark_eV": -5.5}, "Sn 5p": {"electrons_per_atom": 2.6, "centre_eV": -3.9, "lower_mark_eV": -6.5, "upper_mark_eV": -1.6}, "Si 3p": {"electrons_per_atom": 2.6, "centre_eV": -4.64, "lower_mark_eV": -6.3, "upper_mark_eV": -1.9}}, "states_at_the_fermi_level_per_eV_per_atom": 0.22, "mean_states_per_eV_per_atom_in_ranges_from_the_fermi_level": {"−1.5 to 0 eV": 0.69, "−0.3 to 0 eV": 0.25, "0 to 0.3 eV": 0.24, "0 to 1.5 eV": 0.61}, "shares_at_the_fermi_level_percent": {"Ru 4d": 61, "Zr 4d": 20, "Si 3p": 8, "Sn 5p": 2, "the rest": 10}, "states_at_the_fermi_level_per_eV_per_atom_of_its_element": {"Zr 4d": 0.22, "Ru 4d": 0.27, "Sn 5s": 0.004, "Sn 5p": 0.033, "Si 3p": 0.082}}, "ground_state": {"method": "r²SCAN", "program": "our DFT code", "energy_above_hull_meV_per_atom": 0, "magnetic_order": "none"}, "notes_on_the_results": {"notes": ["Within 1.5 eV of the Fermi level the density of states, per eV and atom and averaged over about 0.1 eV, is highest (1.34) at the upper end of that range. Within 1.5 eV of the Fermi level it is lowest (0.21) at +0.05 eV."]}, "run_times": {"this_property": ["Our DFT code, r²SCAN single point with density of states (20 atoms, 176 k-points, 980-point k-mesh for the density of states): 67 s on 16 vCPUs (Intel Xeon)."]}}